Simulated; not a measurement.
{"formula": "FeNi2Ir", "space_group": "I-4m2", "property": "magnetocrystalline anisotropy and orbital moments", "method": {"name": "r²SCAN with spin–orbit coupling, in the projected form, by second variation, summed by tetrahedra, without the spins' canting", "program": "dft", "known_error": "On 20 ferromagnetic metals in our tests, given their measured structures and orders, it had the measured easy direction for 16 and the anisotropy constant within a factor of two for 10, but another order can reverse its sign. r²SCAN has no unique form for spins that can tilt. On 60 random magnets with small cells, in the DFT code but with smearing, older PAW data and coarser k-meshes, the spin–orbit part in its multicollinear form, which we trust less, differed from the projected form's by a median of 21%, and had the other sign for 6."}, "notes": ["The anisotropy is for 0 K, and includes the dipolar energy. We haven't tested the orbital moments against measurements.", "The remaining notes are on the crystal's structure and ground state.", "r²SCAN puts the magnetic metals Cr, Fe and Co too low in energy beside many of their compounds, so one that has been made can seem unstable, most of all where that element is among its competing phases.", "r²SCAN can give a metal moments that are too large, or that the real one lacks, and can choose the wrong order."], "caution": "Some of these results are doubtful; see the notes after them.", "structure": {"cell": {"a": 3.668, "c": 7.093}, "sites": [["Fe", "2a", 0, 0, 0], ["Ni", "2b", 0, 0, 0.5], ["Ni", "2c", 0, 0.5, 0.25], ["Ir", "2d", 0, 0.5, 0.75]], "relaxed_in": "r²SCAN", "starting_structure": "a calculated one from the Alexandria database"}, "values": {"anisotropy_constant_MJ_per_m3": -0.17, "anisotropy_energy_meV_per_magnetic_atom": -0.02, "easy_plane_at_right_angles_to": "c", "direction_is_clear_of_the_k_point_error": false, "orbital_moments_μB": {"spins along c": {"Fe": 0.082, "Ni1": 0.038, "Ni2": 0.033, "Ir": 0.085}, "spins along a": {"Fe": 0.096, "Ni1": 0.021, "Ni2": 0.042, "Ir": 0.08}}}, "ground_state": {"method": "r²SCAN", "program": "dft", "energy_above_hull_meV_per_atom": 45, "magnetic_order": "antiferromagnetic"}, "notes_on_the_results": {"notes": ["In the calculated order, spins are parallel out to 2.59 Å, and opposed in half of the Fe–Ni1 pairs at 3.55 Å and in none of the Fe–Fe pairs at 3.67 Å. An element's sites are numbered as they come in the structure. The real crystal's pattern can be another.", "Spin–orbit coupling is added to the collinear state by second variation. In r²SCAN the spin moments within atomic spheres are Fe ±3.13; Ni1 ±0.82; Ni2 ±0.80 and 0.00; Ir ±0.68 and 0.00 μB. The magnetic atoms are taken to be those of Fe, Ni1 and Ni2.", "The spins come out lying in the plane at right angles to c. Along c they cost 0.0203 meV per magnetic atom more, so K = −0.170 MJ/m³, to within about 0.087 from the k-points and how they are summed. Within the plane, a is easier than [110] by 0.0411 meV per magnetic atom. K is too near its error, so which direction is easier isn't settled.", "In meV per magnetic atom, the energy along a less that along c is made of +0.066 from spin–orbit coupling in second variation with smearing, −0.021 from removing the smearing and −0.065 from the dipolar fields between the atoms (without a sample's shape). Half the change in each element's spin–orbit energy is Fe −0.175, Ni +0.197, Ir +0.135. That splits what two elements cause together equally between them, and would add up to the first part if second order were exact. Here the shares add up to +0.156, which is far from it, so they are at best a rough guide to which element causes the anisotropy.", "Orbital moments are means over a site's atoms, projected on orthogonalised (Löwdin) atomic orbitals, in second variation, and positive where parallel to the atom's spin.", "The elements' parts add up to far more than the first part, as second order isn't enough, so second variation may be far off a self-consistent result.", "The dipolar part is summed over the spin density of the run without spin–orbit coupling. It leaves out each atom's field on itself, taking an atom to be all the points that lie nearest to it.", "In its projected form, r²SCAN sees the spin density only along the direction that is being tested, so a tilt of the spins away from that direction has no exchange field. Symmetry lets the spins cant when they lie along some of these directions. The projected form leaves out the energy of that canting, which can exceed the whole anisotropy, and reverse its sign.", "By the DFT code's own check, second variation's spin–orbit part may be off even in sign, through terms of higher order in the coupling or too coarse a k-mesh.", "The finest k-mesh has 5,400 points. The directions' energies are summed on it by tetrahedra, which have no smearing but converge more slowly with the k-mesh. The density, the spin and orbital moments and the elements' shares have a Gaussian smearing of 0.1 eV. The PAW data and the cutoff, of 627 eV, are the defaults of the DFT code."]}, "run_times": {"this_property": ["r²SCAN single point (16 atoms, 200 k-points, spin-polarised): 55 s on 8 vCPUs (Intel Xeon).", "NumPy and SciPy, dipolar sum over the spin density: 9 s on 8 vCPUs (Intel Xeon).", "r²SCAN single point with force-theorem magnetic anisotropy, continued from the converged state, 2 runs (16 atoms, 200 k-points, spin-polarised): 15 min (1,600-point k-mesh for the non-self-consistent bands) and 37 min (5,400-point k-mesh for the non-self-consistent bands) on 8 vCPUs (Intel Xeon).", "Together these used 7.0 vCPU-hours."]}}